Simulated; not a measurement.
{"formula": "Na2CuSnSe4", "space_group": "I-4", "property": "effective masses", "method": {"name": "r²SCAN+rVV10 without spin–orbit coupling or phonons, as the bare bands' conductivity masses, averaged over each edge's carriers at 300 K", "program": "The DFT code and BoltzTraP2 26.3.1", "known_error": "We have no test on magnets, whose masses depend strongly on the functional."}, "notes": ["A carrier's mass is the harmonic mean over directions.", "The distance to the next band is the least at one k-point, among the states within 0.1 eV of the edge.", "A density-of-states mass is that of one band with both spins which would hold as many carriers.", "Spin–orbit coupling on its heavy atoms can change the masses markedly.", "The moments are held in their order, which a real crystal may have lost at 300 K. Another order, even of nearly the same energy, can halve or double a heavy mass.", "Coordinates of k are in the reciprocal axes of the conventional cell.", "The remaining notes are on the crystal's structure and ground state.", "r²SCAN+rVV10 can choose the wrong magnetic order, or give one to a crystal that really has none."], "caution": "Some of these results are doubtful; see the notes after them.", "values": {"electron_mass_mₑ": 1.9, "electron_masses_by_direction_mₑ": {"in the ab plane": 2.2, "along c": 1.6}, "electron_density_of_states_mass_mₑ": 2.4, "effective_density_of_conduction_states_at_300_K_per_cm3": 9.2e+19, "conduction_bottom_at": "near k = (0, 0, 0.42)", "distance_to_the_next_conduction_band_of_its_spin_eV": 1.76, "distance_to_the_conduction_bottom_of_the_other_spin_eV": 1.35, "hole_mass_mₑ": 1.0, "hole_masses_by_direction_mₑ": {"in the ab plane": 2.2, "along c": 0.48}, "hole_density_of_states_mass_mₑ": 0.83, "effective_density_of_valence_states_at_300_K_per_cm3": 1.9e+19, "valence_top_at": "Γ", "distance_to_the_next_valence_band_of_its_spin_eV": 0.59, "distance_to_the_valence_top_of_the_other_spin_eV": 0.4}, "structure": {"cell": {"a": 7.009, "c": 8.282}, "sites": [["Na", "2a", 0, 0, 0], ["Na", "2c", 0, 0.5, 0.25], ["Cu", "2b", 0, 0, 0.5], ["Sn", "2d", 0, 0.5, 0.75], ["Se", "8g", 0.1947, 0.2548, 0.5948]], "relaxed_in": "r²SCAN+rVV10", "starting_structure": "a calculated one from the Open Quantum Materials Database"}, "ground_state": {"method": "r²SCAN+rVV10", "program": "dft", "energy_above_hull_meV_per_atom": 57, "magnetic_order": "ferromagnetic"}, "notes_on_the_results": {"notes": ["The gap of these bands, 0.19 eV, is well under HSE06's, 0.96, but HSE06 can overstate the gaps of such compounds, so either may be the nearer.", "The remaining notes are on the crystal's structure and ground state.", "Calculated moments can open a gap as narrow as this crystal's in one that is really a metal, as r²SCAN's do in TaSe₂, though a real gap may also be wider."]}, "run_times": {"this_property": ["r²SCAN+rVV10 single point with band energies, 7 runs (8 atoms, 256 k-points, spin-polarised): from 9 s (bands at 59 k-points) to 74 s (bands at 256 k-points) on 16 vCPUs, summing to 5.7 min.", "BoltzTraP2, band interpolation and Boltzmann transport (8 atoms, 4 bands, 610 irreducible k-points): 19 s on 4 vCPUs (AMD EPYC).", "Together these used 93 vCPU-minutes."]}}